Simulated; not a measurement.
{"formula": "Ba3Sr2Sb3", "space_group": "P6_3/mcm", "property": "band gap and magnetic moments under pressure", "method": {"name": "r²SCAN+rVV10, from cells of slightly less and more volume with the shape and atoms relaxed, at 0 K", "program": "dft", "known_error": "In our tests of r²SCAN on nine mostly stiff crystals without moments, the gap's dE/d ln V was on average 1.0 eV from the measured one and its dE/dP 7 meV per GPa, though a soft crystal's error per GPa can be many times that, and those tests say nothing of a magnet's slopes."}, "notes": ["The slopes leave out spin–orbit coupling, which can change them.", "The remaining notes are on the crystal's structure and ground state.", "r²SCAN+rVV10 can choose the wrong magnetic order, or give one to a crystal that really has none."], "caution": "Some of these results are doubtful; see the notes after them.", "values": {"gap_slope_with_pressure_meV_per_GPa": null, "gap_slope_with_log_volume_eV": null, "least_direct_gap_slope_with_log_volume_eV": 0.96, "log_moment_slope_with_log_volume": 0.02, "hydrostatic_bulk_modulus_GPa": 29.4}, "structure": {"cell": {"a": 9.865, "c": 7.526}, "sites": [["Ba", "6g", 0.2546, 0, 0.25], ["Sr", "4d", "1/3", "2/3", 0], ["Sb", "6g", 0.6062, 0, 0.25]], "relaxed_in": "r²SCAN+rVV10", "starting_structure": "a calculated one, made by putting other elements into a structure from the Materials Project or the Crystallography Open Database and relaxing it with the learned potential PET-OMat"}, "ground_state": {"method": "r²SCAN+rVV10", "program": "dft", "energy_above_hull_meV_per_atom": 10, "band_gap_eV": 0.4, "band_gap_with_spin_orbit_eV": 0.4, "magnetic_order": "ferromagnetic", "kind_of_order_is_decided_in_this_method": false}, "notes_on_the_results": {"notes": ["With 2% less and more volume (steps of 0.02 in ln V), and the shape and atoms relaxed, in the same magnetic order, the pressure changes by +0.61 and −0.56 GPa, which is a bulk modulus of 29.4 GPa. Each 1% of volume changes a by 0.24% and c by 0.52%.", "The r²SCAN+rVV10 gap changes by 0 meV when squeezed and by −16 meV when stretched. Those make no single slope, as the top of the valence bands moves to another k-point when squeezed. The squeezed side alone gives a dE/d ln V of 0.00 eV and the stretched side −0.79, and neither counts as a result.", "The least direct gap changes by −20 meV when squeezed and by +18 meV when stretched, so its dE/d ln V is 0.96 eV and its dE/dP is −32.6 meV per GPa.", "The integral of the spin density's size, which is 0.13 μB per atom, changes by −0.04% when squeezed and by +0.05% when stretched, so d ln m/d ln V is 0.02. The net moment doesn't change.", "A slope of under 1 eV in the volume is within the method's error, so even its sign is unsure.", "The remaining notes are on the crystal's structure and ground state.", "The magnetic order is undecided, since a rougher run with opposed spins, which are slight within the atomic spheres, ended near or below parallel spins and wasn't followed up.", "In r²SCAN+rVV10, a gap as narrow as this crystal's is often half the real one, or less."]}, "run_times": {"this_property": ["r²SCAN+rVV10 relaxation in a fixed cell, 5 runs (16 atoms, 80 k-points, spin-polarised): from 12 s (1 step) to 78 s (3 steps) on 16 vCPUs, summing to 2.5 min.", "r²SCAN+rVV10 single point with band energies, 3 runs (16 atoms, 80 k-points, spin-polarised): from 13 s (bands at 19 k-points) to 32 s (bands at 20 k-points) on 16 vCPUs, summing to 73 s.", "Together these used 59 vCPU-minutes."]}}